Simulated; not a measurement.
{"formula": "KIO2Cl2", "space_group": "Cmcm", "property": "effective masses", "method": {"name": "r²SCAN+rVV10 without spin–orbit coupling or phonons, as the bare bands' conductivity masses, averaged over each edge's carriers at 300 K", "program": "The DFT code and BoltzTraP2 26.3.1", "known_error": "We have no test on bands as narrow as its holes', whose masses depend strongly on the functional, and whose real carriers often hop as small polarons, while in our tests the electrons' masses of 12 semiconductors were 8% off HSE06's."}, "notes": ["A carrier's mass is the harmonic mean over directions.", "The distance to the next band is the least at one k-point, among the states within 0.1 eV of the edge.", "Spin–orbit coupling on its heavy atoms can change the masses markedly.", "Coordinates of k are in the reciprocal axes of the conventional cell.", "The remaining notes are on the crystal's structure and ground state.", "The gap of a halide in r²SCAN+rVV10 is typically 25 to 35% too narrow, by our tests."], "structure": {"cell": {"a": 9.764, "b": 7.912, "c": 7.811}, "sites": [["K", "4a", 0, 0, 0], ["I", "4c", 0, 0.4658, 0.25], ["Cl", "8g", 0.2403, 0.9947, 0.25], ["O", "8f", 0, 0.3252, 0.0714]], "relaxed_in": "r²SCAN+rVV10", "starting_structure": "a calculated one from the Open Quantum Materials Database"}, "values": {"electron_mass_mₑ": 2.2, "electron_masses_by_direction_mₑ": {"along a": 0.79, "along c": 15, "along b": 24}, "electron_density_of_states_mass_mₑ": 6.5, "effective_density_of_conduction_states_at_300_K_per_cm3": 4.1e+20, "conduction_bottom_at": "zone-boundary point k = (0.5, 0.5, 0)", "distance_to_the_next_conduction_band_eV": 0.0, "hole_mass_mₑ": 4.5, "hole_masses_by_direction_mₑ": {"along b": 2.3, "along a": 4.7, "along c": 31}, "hole_density_of_states_mass_mₑ": 13, "effective_density_of_valence_states_at_300_K_per_cm3": 1.2e+21, "valence_top_at": "near k = (0.5, 0, 0.25)", "distance_to_the_next_valence_band_eV": 0.0}, "ground_state": {"method": "r²SCAN+rVV10", "program": "dft", "energy_above_hull_meV_per_atom": 56, "magnetic_order": "none"}, "run_times": {"this_property": ["r²SCAN+rVV10 single point with band energies, 6 runs (12 atoms, 32 k-points): from 4 s (bands at 78 k-points) to 12 s (bands at 263 k-points) on 16 vCPUs, summing to 50 s.", "r²SCAN+rVV10 single point with band energies (12 atoms, 32 k-points, bands at 1 k-point): 10 s on 4 vCPUs (Intel Xeon).", "BoltzTraP2, band interpolation and Boltzmann transport (12 atoms, 10 bands, 597 irreducible k-points): 14 s on 4 vCPUs (AMD EPYC).", "Together these used 15 vCPU-minutes."]}}